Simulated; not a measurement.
{"formula": "Y4RhCu2Zn", "space_group": "R-3m", "property": "plasma frequency and Fermi velocity", "method": {"name": "r²SCAN", "program": "The DFT code and BoltzTraP2 26.3.1", "known_error": "In our tests on 28 metals, its plasma frequencies missed the measured ones by 13% in the median and were mostly too high, most of all in the magnets Fe and FeSn, at 1.7 and 2.6 times the measured."}, "notes": ["BoltzTraP2 interpolated the bands from 968 irreducible k-points. The sums over the Fermi surface are at 300 K, without spin–orbit coupling. The plasma frequency is Drude's, unscreened. All electrons are taken to have one mean free path λ, which isn't calculated. Correlations that make electrons heavier are left out."], "structure": {"cell": {"a": 4.919, "c": 24.055}, "sites": [["Y", "6c", 0, 0, 0.1212], ["Y", "6c", 0, 0, 0.3718], ["Rh", "3a", 0, 0, 0], ["Cu", "6c", 0, 0, 0.2453], ["Zn", "3b", 0, 0, 0.5]], "relaxed_in": "r²SCAN", "starting_structure": "a calculated one from the Alexandria database"}, "values": {"plasma_frequency_eV": 4.41, "rms_fermi_velocity_1e5_m_per_s": 5.04, "resistivity_times_mean_free_path_1e-16_ohm_m2": 13.3, "lowest_plasma_frequency_eV": 4.15, "highest_plasma_frequency_eV": 4.53, "resistivity_times_mean_free_path_along_best_axis_1e-16_ohm_m2": 12.6, "resistivity_times_mean_free_path_along_worst_axis_1e-16_ohm_m2": 14.8}, "ground_state": {"method": "r²SCAN", "program": "dft", "energy_above_hull_meV_per_atom": 13, "magnetic_order": "none"}, "notes_on_the_results": {"notes": ["The plasma frequency is 4.53 eV in the ab plane and 4.15 along c, with a root mean square of 4.41. On their own k-mesh, these sums have 0.62 states per eV and atom at the Fermi level.", "The resistivity times λ is 12.6 × 10⁻¹⁶ Ω m² in the ab plane and 14.8 along c, with a harmonic mean of 13.3."]}, "run_times": {"this_property": ["r²SCAN single point with band energies, 2 runs (8 atoms, 256 k-points): 15 s (bands at 58 k-points) and 19 s (bands at 132 k-points) on 4 vCPUs (AMD EPYC).", "r²SCAN single point with band energies, 5 runs (8 atoms, 256 k-points): from 10 s (bands at 320 k-points) to 17 s (bands at 968 k-points) on 16 vCPUs (AMD EPYC), summing to 65 s.", "BoltzTraP2, band interpolation and Boltzmann transport, 4 runs (8 atoms, 5 bands): from 3 s (58 irreducible k-points) to 8 s (968 irreducible k-points) on 4 vCPUs (AMD EPYC), summing to 20 s.", "Together these used 21 vCPU-minutes."]}}